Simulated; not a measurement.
{"step": "CNC(CH3)NC* → CH3CNC* + CN*", "face": "Ru(10-15)", "about": "Part of a network of reactions for the thermal atomic layer deposition of Ru on itself. The slab was cut from the crystal at rev-vdW-DF2's lattice (a = 2.711, c = 4.276 Å), and is 7.2 Å thick, with its lowest 50% of atoms held. It has narrow (0001) terraces, between steps of both close-packed sorts. In rev-vdW-DF2's tests of this slab with Cl, CO and an adatom, a finer k-mesh than the energies' moved an energy of adsorption by up to 0.01 eV (0.6%), a wider cell (where the site was the same) by 0.01 eV (0.6%), and more held layers by 0.13 eV (7.0%), where the percentages are of those energies' mean size.", "method": "Plane-wave PAW DFT in our DFT code. rev-vdW-DF2 made the structures and vibrations, from starts that learned potentials proposed, and r²SCAN+rVV10, optB88-vdW and RPBE are single points on those structures. optB88-vdW is close kin to rev-vdW-DF2, so their agreement shows little, and RPBE has no dispersion, so it binds large fragments too weakly. A star marks what is adsorbed. Each fragment is alone in its cell on a clean face, where a film that grows is crowded and rough. Energies are electronic, with no zero-point energy unless they say so. The slab is Ru80, with its lowest 40 atoms held, in a cell of 1.35 nm² by 25 Å, with a dipole correction. Its k-mesh is 2×2 shifted for structures and 3×3 for energies, which are extrapolated from a Gaussian smearing of 0.2 eV. Each energy had a search for lower electronic states. rev-vdW-DF2's also tested for a magnet, and the other methods have spin only where it found one. Wavenumbers are with the slab held still, so by the reduced mass the stretch of a bond to one of its atoms is too low, by up to about half where that atom is much the lighter. Reactants and products are each at their lowest found, and apart, from runs that aren't among those timed here. Atoms count as bonded within 1.22 times the sum of their covalent radii plus 0.1 Å, and hollows of different stacking aren't told apart.", "search": "The learned potential PET-MAD began 18 scans and 40 guesses with the bonds half made, and refined the lowest, which it also tried at 24 other places. Another learned potential climbed from 32 copies of the lowest tops. DFT tried 2 of the lowest paths, and a lower one may exist. Moves between sites and conformers are taken to be faster than the step. One calculator jumped between all these structures, which is the likely cause of any warning on its trajectory's energy.", "known_errors": ["Against 15 barriers of small molecules on Ru, Rh, Ir and NiAl, derived from measurements (three are those of functionals that match molecular beams, one of them RPBE), the mean absolute error was 0.41 eV (46% of the mean size) in rev-vdW-DF2, 0.50 (55%) in r²SCAN+rVV10, 0.35 (39%) in optB88-vdW and 0.16 (18%) in RPBE. On average rev-vdW-DF2 put the 7 from the gas 0.56 eV (77%) too low, the 5 splittings on the surface 0.29 eV (31%) too low and the 3 recombinations 0.28 eV (22%) too high. In rev-vdW-DF2, 29 differences between them of over 0.2 eV (0.87 on average) were 58% off, and 86% had the right sign. So rev-vdW-DF2 missed our pass mark (0.2 eV and 25%, with differences under 50% off and 85% right in sign). RPBE met it. Trends between faces are barely tested. No measured case had a halogen, a precursor or a large ligand, or was on Mo or a silicide.", "A random 162 steps were searched again on PET-MAD alone, about three times as hard and from another seed. In rev-vdW-DF2 its top was over 0.1 eV lower (about 14% of a typical barrier) in 24, and that much higher in 11. Only 10 of the lower ones were converged saddles that lead to the products, and those were at most 0.5 eV lower.", "As a test of the program alone, VASP made r²SCAN+rVV10 single points on the same structures for 1099 steps of smaller fragments without spin. Its barriers differed from our DFT code's by a mean 0.004 eV (0.6% of their mean size), and by at most 0.03."], "outcome": "The top is a saddle that was converged on DFT's forces, with a negative curvature along its mode. DFT relaxations from its two sides gave the structures before and after it. Those could stop at 0.05 eV/Å, so either may be a shelf and no true minimum.", "top_above_the_reactants_eV": {"rev-vdW-DF2": 0.61, "r²SCAN+rVV10": 0.64, "optB88-vdW": 0.58, "RPBE": 0.59, "range": "0.06 eV, 10% of their mean size (0.06 eV without RPBE)"}, "reaction_energy_eV": {"rev-vdW-DF2": -0.59, "r²SCAN+rVV10": -0.68, "optB88-vdW": -0.61, "RPBE": -0.67, "range": "0.09 eV, 14% of their mean size (0.09 eV without RPBE)", "signs": "agree"}, "rates": {"about": "By transition-state theory, at kT/h over the highest in free energy of the top and the two sides, with no tunnelling, diffusion or count of equivalent paths. Where two fragments meet, a constant is per site, and is to be multiplied by both coverages. The adsorbate's atoms vibrate harmonically on a rigid slab, with imaginary modes and those under 50 cm⁻¹ raised to that, which understates the entropy of what is loosely bound.", "°C": [200, 300, 400], "forward": {"rev-vdW-DF2_zero_point_change_to_the_top_eV": -0.06, "rev-vdW-DF2_prefactor_over_the_top_at_300_°C_per_s": "1.1e+13", "log10_rate_constant_per_s": {"rev-vdW-DF2": [7.1, 8.2, 8.9], "r²SCAN+rVV10": [6.7, 7.9, 8.7], "optB88-vdW": [7.4, 8.4, 9.2], "RPBE": [7.3, 8.3, 9.1], "range": [0.7, 0.5, 0.5], "range_without_RPBE": [0.7, 0.5, 0.5]}}, "backward": {"rev-vdW-DF2_zero_point_change_to_the_top_eV": 0.01, "rev-vdW-DF2_prefactor_over_the_top_at_300_°C_per_s": "2.2e+12", "log10_rate_constant_per_s": {"rev-vdW-DF2": [-0.6, 1.6, 3.2], "r²SCAN+rVV10": [-1.9, 0.6, 2.3], "optB88-vdW": [-0.5, 1.7, 3.3], "RPBE": [-1.3, 1.1, 2.8], "range": [1.4, 1.1, 1.0], "range_without_RPBE": [1.4, 1.1, 1.0]}}}, "in_rev-vdW-DF2": {"apart": {"CNC(CH3)NC*": "C to 3 Ru (×2); N to 2 Ru (×2); C to 1 Ru", "CN*": "C to 3 Ru; N to 2 Ru", "CH3CNC*": "C to 3 Ru; C to 2 Ru"}, "along_the_path": {"before": {"eV_against_the_top_on_the_structures_mesh": -0.59, "parting_C3–N8_Å": 1.42, "bonded": "C to 3 Ru (×2); N to 2 Ru (×2); C to 1 Ru"}, "top": {"eV_against_the_top_on_the_structures_mesh": 0.0, "parting_C3–N8_Å": 1.9, "bonded": "C to 3 Ru (×2); C to 1 Ru; N to 2 Ru"}, "after": {"eV_against_the_top_on_the_structures_mesh": -0.88, "parting_C3–N8_Å": 2.92, "bonded": "C to 3 Ru (×2); C to 2 Ru; N to 2 Ru"}}, "at_the_top": {"bonds_to_the_slab_Å": {"C1–Ru(s)": [2.04, 2.04, 2.1], "C3–Ru(s)": [2.06], "N8–Ru(s)": [2.16, 2.26], "C9–Ru(s)": [2.04, 2.07, 2.1]}, "own_bonds_Å": {"C1–N2": 1.33, "N2–C3": 1.34, "C3–C4": 1.49, "C4–H5": 1.1, "C4–H6": 1.1, "C4–H7": 1.1, "N8–C9": 1.33}, "bader_charge_e": -1.39, "bader_charges_e": {"C1": 0.1, "N2": -1.18, "C3": 0.44, "C4": 0.06, "H5": 0.04, "H6": 0.03, "H7": 0.03, "N8": -0.99, "C9": 0.09}, "work_function_eV": {"clean": 4.87, "with_it": 4.69}, "d_band_centre_of_the_bonded_atoms_when_clean_eV": -1.47, "largest_move_of_a_slab_atom_Å": 0.14, "wavenumbers_cm-1": "426i 130 164 180 196 262 295 332 372 400 433 446 493 541 577 886 968 1052 1173 1215 1301 1349 1413 1420 2941 3005 3045", "structure_Å": "C1 0.00 0.00 0.04; N2 0.57 0.18 1.22; C3 1.39 1.20 1.53; C4 1.76 1.48 2.95; H5 0.85 1.66 3.56; H6 2.28 0.60 3.36; H7 2.42 2.35 3.02; N8 0.86 2.89 0.83; C9 -0.16 2.84 -0.02; Ru(s) 0.22 1.43 -1.49; Ru(s) 0.51 -1.27 -1.48; Ru(s) -1.91 -0.15 -0.63; Ru(s) 2.54 1.71 -0.10; Ru(s) 2.13 4.39 -0.07; Ru(s) -0.09 4.22 -1.52; Ru(s) -2.15 2.60 -0.62"}}, "run_times": ["a search for a fragment's poses with the learned potential PET-MAD (89 atoms): 780 s on 16 vCPUs (Intel Xeon).", "a search for a step's saddles with the learned potential PET-MAD (89 atoms): 751 s on 16 vCPUs (Intel Xeon).", "rev-vdW-DF2 search for a saddle and its ends in our DFT code, with the learned potential PET-MAD choosing the steps, 2 runs (89 atoms): 853 to 1,156 s each on 16 vCPUs (Intel Xeon).", "rev-vdW-DF2 relaxation of a slab in our DFT code (80 atoms): 45 s on 16 vCPUs (AMD EPYC).", "rev-vdW-DF2 single point on a slab in our DFT code, with a search for lower electronic states, 3 runs (80 to 89 atoms): 31 to 458 s each on 16 vCPUs (AMD EPYC).", "r²SCAN+rVV10 single point on a slab in our DFT code, with a search for lower electronic states, 2 runs (80 to 89 atoms): 170 to 954 s each on 16 vCPUs (AMD EPYC, Intel Xeon).", "optB88-vdW single point on a slab in our DFT code, with a search for lower electronic states, 2 runs (80 to 89 atoms): 45 to 225 s each on 16 vCPUs (AMD EPYC, Intel Xeon).", "RPBE single point on a slab in our DFT code, with a search for lower electronic states, 2 runs (80 to 89 atoms): 39 to 187 s each on 16 vCPUs (AMD EPYC, Intel Xeon).", "searches for saddles and their ends with a learned potential, and not DFT (89 atoms): 21 s on one shared H100.", "rev-vdW-DF2 force constants of an adsorbate by finite differences in our DFT code, 2 runs (89 atoms): 564 to 1,897 s each on 16 vCPUs (AMD EPYC, Intel Xeon)."]}